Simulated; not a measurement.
{"formula": "Ag2HgSiSe2S2", "space_group": "C2", "property": "spontaneous polarisation and its reversal", "method": {"name": "r²SCAN, with a search for a non-polar structure from which the Berry phase could be followed, at 0 K", "program": "The DFT code, with our own scripts for that search", "known_error": "The error of these figures isn't known, since our tests against measurement counted no such run."}, "notes": ["Of six far references that were found, DFT was given only the one that a learned potential, PET-OMat, chose after relaxing each itself. No value here is the potential's.", "References were sought only in the crystal's primitive cell. An antipolar order that needs a larger cell wasn't tried, and could lie far lower, even below the crystal.", "The search can miss a real ferroelectric, as in our tests it did NaNO₂, which reverses by turning its groups.", "The values leave out spin–orbit coupling.", "The remaining notes are on the crystal's structure and ground state.", "r²SCAN puts Cu's and Ag's filled d levels too high, so such a compound's gap is typically 0.6 to 1.1 eV too narrow, and can close."], "caution": "Some of these results are doubtful; see the notes after them.", "structure": {"cell": {"a": 13.01, "b": 5.686, "c": 5.719, "beta": 115.34}, "sites": [["Ag", "4c", 0.2474, 0, 0.2932], ["Hg", "2a", 0, 0.567, 0], ["Si", "2b", 0, 0.0476, 0.5], ["Se", "4c", 0.1254, 0.8135, 0.8263], ["S", "4c", 0.1044, 0.2489, 0.3724]], "relaxed_in": "r²SCAN", "starting_structure": "a calculated one from the Open Quantum Materials Database"}, "values": {"spontaneous_polarisation_μC_per_cm2": null, "switching_barrier_upper_bound_meV_per_atom": null, "polar_well_depth_upper_bound_meV_per_atom": null, "ideal_switching_field_upper_bound_MV_per_cm": null}, "ground_state": {"method": "r²SCAN", "program": "dft", "energy_above_hull_meV_per_atom": 37, "magnetic_order": "none"}, "notes_on_the_results": {"notes": ["This run failed a check, so its figures are only in these notes, as calculated, and aren't given as values. The non-polar structure that was found is so distant that, without a firm path to it, it says little of the polar well.", "No polarisation or barrier is given. The reference is a non-polar structure halfway to the reversed crystal, but it has no gap, or one under 0.15 eV, in r²SCAN (whose gaps are usually too narrow). Each atom is taken straight to a nearby place of its kind in the reversed copy, so routes on which a group turns far, and most on which layers slide, aren't tried.", "Relaxed with its symmetry held, the reference has space group Immm, and came out 669 meV per atom above the crystal.", "With its own axes and origin, it has a = 4.931 Å, b = 5.241 Å and c = 12.621 Å, with Ag at 4i (0, 0, 0.2458), Hg at 2a (0, 0, 0), Si at 2c (0.5, 0.5, 0), Se at 4j (0.5, 0, 0.1486) and S at 4j (0.5, 0, 0.415).", "The reference lies so high that it says little of how firmly the crystal is polar, and no depth is given for the polar well.", "The search found only far references, which take a large shear, or a shift of over 1.2 Å for some atom or 0.56 Å as a root mean square. A real crystal may well not switch by so long a route."]}, "run_times": {"this_property": ["The learned potential PET-OMat, screening of polarisation-switching paths (8 atoms, 6 paths): 29 s on 4 vCPUs (AMD EPYC).", "r²SCAN relaxation (8 atoms, 120 k-points, 12 steps): 24 s on 4 vCPUs (Intel Xeon).", "r²SCAN relaxation, 2 runs (8 atoms): 14 s (576 k-points, 6 steps) and 15 s (240 k-points, 7 steps) on 16 vCPUs.", "Together these used 11 vCPU-minutes."]}}